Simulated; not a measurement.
{"formula": "HfNbTe4", "space_group": "P2/m", "property": "magnetic ground state among collinear orders", "method": {"name": "r²SCAN+rVV10", "program": "dft", "known_error": "On metals with no moment on V to Ni or in an f shell in our tests, it told rightly whether a magnet has a net moment or is an antiferromagnet in 4 of 7, gave moments to 7 of 18 that have no magnetic order, and made weak magnets' moments several times too large. Its competing phases and elements may have used any of our builds. Put on one zero, their energies agreed within 0.13 meV per atom in nine of ten, but about one magnetic run in fifty ended in another state."}, "notes": ["The moments are spins alone, and a site's is that within a sphere whose radius is about 0.4 of its atom's shortest bond.", "The values with spin–orbit coupling rest on a further run, with no atom moved and the spins started along c. All the others leave it out."], "caution": "Some of these results are doubtful; see the notes after them.", "structure": {"cell": {"a": 6.641, "b": 3.818, "c": 6.793, "beta": 89.93}, "sites": [["Hf", "1a", 0, 0, 0], ["Nb", "1e", 0.5, 0.5, 0], ["Te", "2m", 0.3373, 0, 0.7385], ["Te", "2n", 0.1709, 0.5, 0.2646]], "relaxed_in": "r²SCAN+rVV10", "starting_structure": "a calculated one from the Alexandria database"}, "values": {"magnetic_order": "antiferromagnetic", "kind_of_order_is_decided_in_this_method": true, "net_moment_μB_per_formula_unit": 0.0, "site_moments_μB": {"Nb": [0.4, -0.4]}, "with_spin_orbit": {"sizes_of_spin_moments_μB": {"Nb": 0.45}}, "without_it_on_the_same_k_points": {"sizes_of_spin_moments_μB": {"Nb": 0.42}}, "list_of_orders": [{"order": "the ground state's order (spins opposed in all of the Nb–Nb pairs at 3.82 Å, all at 6.63 Å and none at 6.79 Å)", "energy_meV_per_magnetic_atom": -4.4}, {"order": "spins opposed in none of the Nb–Nb pairs at 3.82 Å, all at 6.63 Å and none at 6.79 Å", "energy_meV_per_magnetic_atom": -3.4}, {"order": "spins opposed in none of the Nb–Nb pairs at 3.82 Å, none at 6.63 Å and all at 6.79 Å", "energy_meV_per_magnetic_atom": -0.3}, {"order": "parallel spins", "energy_meV_per_magnetic_atom": 0}]}, "ground_state": {"method": "r²SCAN+rVV10", "program": "dft", "energy_above_hull_meV_per_atom": 48}, "notes_on_the_results": {"notes": ["By their coarse meshes of k-points, the list's energies can be several meV off.", "Spins are opposed in all of the Nb–Nb pairs at 3.82 Å. The spins form alternating (110) layers, 3.3 Å apart. DFT often gives a metal weak moments that the real one lacks, so this one's may not be real.", "This is the lowest state found from nine collinear starts. The list's distances and energies, per Nb, are from rougher runs with fewer k-points, on the structure relaxed from parallel spins. With the two compared states relaxed and with the full k-points, this state lies 4.1 meV per Nb below parallel spins. The list leaves out further states, from +0.5 up."]}}